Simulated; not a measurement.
{"formula": "YSbSe3", "space_group": "P2_1/m", "property": "point defect", "of": {"defect": "Sb on Se's site", "site": ["Se", "2e", 0.4211, 0.25, 0.3424]}, "method": {"name": "HSE06 supercell at one k-point, with the atoms held where r²SCAN+rVV10 left them after a search in PBEsol, and corrected for its size", "program": "VASP 6.6.1, with our DFT code for the band gap and the permittivities, and pydefect 0.10.1 for the correction"}, "notes": ["Only the nearest neighbours are listed, so longer bonds may be left out.", "The remaining notes are on the crystal's structure and ground state.", "Without spin–orbit coupling, a narrow gap in r²SCAN+rVV10 of a compound of Sb, Te, Hg or Tl can be too wide as well as too narrow."], "values": {"host_band_gap_eV": 1.33, "stable_charges": [0, -1], "transition_levels": [{"charges": "0/-1", "above_valence_band_eV": 0.43, "below_conduction_band_eV": 0.91}]}, "structure": {"cell": {"a": 7.237, "b": 4.044, "c": 9.69, "beta": 90.37}, "sites": [["Y", "2e", 0.0745, 0.25, 0.1839], ["Sb", "2e", 0.4128, 0.25, 0.7979], ["Se", "2e", 0.1, 0.25, 0.6569], ["Se", "2e", 0.4211, 0.25, 0.3424], ["Se", "2e", 0.7718, 0.25, 0.9921]], "relaxed_in": "r²SCAN+rVV10", "starting_structure": "a calculated one from the Alexandria database"}, "ground_state": {"method": "r²SCAN+rVV10", "program": "our DFT code", "energy_above_hull_meV_per_atom": 30, "magnetic_order": "none"}, "notes_on_the_results": {"notes": ["Charges from +1 to −1 were calculated, in a supercell of 50 atoms whose images lie 10.9 Å apart. There, at one mean-value k-point, away from Γ, VASP relaxed ten defect structures with PBEsol, and then, with r²SCAN+rVV10, the best at each charge that the defect held. A relaxation stops, often at its first step in the second functional, once it is predicted to gain under 4 meV more in the first or 8 meV in the second, and that gain is counted. One that runs out of steps may have up to 50 meV left. The size correction (after Kumagai and Oba) uses a static permittivity of 8 to 28 by axis. Of three sites it is on the one that is lowest at a charge of −1, by 0.39 and 0.65 eV in PBEsol. Its other charges were started only there, and on another site its levels may differ.", "VASP then ran HSE06 on three of the defect's structures and on the perfect cell, with the atoms held. Those are the states that were stable in r²SCAN or might become so, and the hybrid hasn't tested any other charge. The valence-band top is the perfect cell's highest level, moved by r²SCAN's step from its k-point to the true top, and the gap of 1.3 eV is HSE06's by our DFT code. These values leave out spin–orbit coupling, which narrows the ground state's gap by 0.05 eV.", "As the Fermi level rises through the gap, the defect's charge goes from 0 to −1. (0/−1) lies 0.43 eV above the valence-band top and 0.91 eV below the conduction-band bottom. No positive state was found to be stable in the gap (though the crossing (+1/0) lies only 0.05 eV inside the valence band).", "Counting from the valence-band top, the study from r²SCAN+rVV10's energies, in the same gap, has (0/−1) at 0.43 eV.", "At a charge of −1, it has 2 Sb at 2.84 Å and 1 Y at 3.12 Å, where Se had 2 Sb at 2.72 Å and 1 Y at 2.93 Å, and lies 0.4 Å off the site. At a charge of 0, with one unpaired electron and 46% of the atoms' spin on one Sb, it has 2 Sb at 2.87 Å and 1 Y at 3.18 Å, where Se had 2 Sb at 2.72 Å and 1 Y at 2.93 Å, and lies 0.3 Å off the site."], "on_the_method": {"known_error": "This sort of defect wasn't checked systematically, but donors' levels deeper than 0.1 eV were 0.3 eV from measured ones on average, and anion vacancies' 0.5 eV."}}, "run_times": {"this_property": ["Our DFT code, r²SCAN single point, 2 runs (10 atoms): 13 s (36 k-points) and 20 s (140 k-points) on 4 vCPUs (AMD EPYC).", "Our DFT code, r²SCAN single point with band energies (10 atoms, 36 k-points, bands at 86 k-points): 12 s on 16 vCPUs (AMD EPYC).", "Our DFT code, r²SCAN single point with band energies, 2 runs (10 atoms, 36 k-points): 12 s (bands at 22 k-points) and 22 s (bands at 29 k-points) on 4 vCPUs (AMD EPYC).", "Our DFT code, HSE06 single point with band energies (10 atoms, 72 k-points, bands at 3 k-points): 4.0 min on 16 vCPUs (Intel Xeon).", "Our DFT code, r²SCAN single point with band energies (10 atoms, 72 k-points, bands at 4 k-points): 11 s on 4 vCPUs (Intel Xeon 6975P-C).", "Our DFT code, r²SCAN DFPT Γ-point phonons, permittivity and Born charges with their ground state (10 atoms, 96 k-points, further k-points of its own for the field's response): 68 s on 16 vCPUs (AMD EPYC).", "pydefect, finite-size charge corrections, 12 runs: 2 to 3 s each on 4 vCPUs, summing to 27 s.", "Its runs, timed or not, include those on the perfect crystal, and the semilocal search for the defect's structures."]}}